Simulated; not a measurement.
{"material": "amorphous Ti₀.₉Al₀.₁O₁.₉₅ on monolayer MoS₂", "family": "amorphous insulators on monolayer channels", "design": {"channel": "MoS2", "host": "Ti", "guest": "Al", "share": 0.1, "nitrogen": 0}, "what": "one periodic stack of amorphous Ti₀.₉Al₀.₁O₁.₉₅ and monolayer MoS₂, with two interfaces", "formula": "Al4Mo12Ti36H8O82S24", "method": "A stack is periodic, with one perfect trigonal prismatic sheet of 12 formula units between the two faces of a film of the insulator. The film was melted and quenched alone by the learned potential PET-MAD, with every mass set to 25 u, and four hydrogens on each face, which extra anions balance (two H₂O in an oxide). Restraints kept it within 21 Å, the anions apart, and each hydrogen on an anion near its face. That potential, with D3's dispersion, laid the sheet on the film and set the stack's height. Then r²SCAN+rVV10 relaxed its atoms for up to about eight steps at Γ, and r²SCAN at one other k-point lined up the sheet and the film's middle by the potentials at their atoms. The insulator's edges are medians over 6 cells of the glass alone, which PET-MAD quenched and r²SCAN relaxed. They are from PBE0 with 1/ε∞ of exact exchange, in one snapshot of PET-MAD's zero-point and 300 K vibrations. The sheet is cut from the 2H crystal, as r²SCAN+rVV10 relaxes that. Its edges are the free sheet's in HSE06, each moved as spin–orbit coupling moves r²SCAN's. The code is our DFT code, but for the crystal, the spin–orbit shifts and the glass's ε∞, which are VASP's.", "check_against_measurements": {"summary": "This method failed its check, against 20 barriers for holes by photoemission on MoS₂ and WS₂ of one or more layers. A change of insulator was 1.31 eV off (root mean square), where 0.5 was allowed and predicting no change gives 1.28. The values were 1.0 eV off, and the worst, one each of TiO₂ and ZnO, 2.5 eV. Three changes of channel on silica were 0.95 eV off, against 0.57. Six conduction edges by internal photoemission were from 0.4 eV too low to 1.4 eV too high. These figures are from before hydrogen was tethered to the anions in the melt. The channel's gap, which the barrier for electrons subtracts, is unchecked, as are the density, the permittivity and the bonds.", "properties": {}}, "caveats": ["The barriers rest on the dipoles of the film's faces, which the potential and the assumed amount of hydrogen set, and the standard errors leave that out. The potential feels no long-range field, and nothing keeps a film unpolarised. So a stack's barriers are for the film's middle, between faces whose own can differ by 2 eV. An insulator that is grown on a sheet may meet it quite differently, and its screening of the sheet's gap isn't included.", "A stack has a gap if r²SCAN gives it over 0.3 eV at its one k-point. The others are averaged in, and the mean is unsound if they are the majority.", "By our own rule, a cell is partly crystallised if its cations' strongest Bragg peak is over half a perfect crystal's. Glassy ones have 0.15 to 0.4 of it, and some lie between.", "The hybrid's gaps of these glasses can miss those of real films by about 2 eV either way. Silica's is 9.9 eV against a measured 8.9 (Afanas'ev and Stesmans, 2000).", "The quick quench leaves defects in some films, such as molecules of water, or silicon with under four anions."], "against_photoemission": "This very pair wasn't compared. In the check's TiO₂ on monolayer MoS₂, the barrier for holes is within 0.1 eV of one group's measured value. In the check's TiO₂ on multilayer MoS₂, the barrier for holes is 2.49 eV above one group's measured value. Those two groups' measurements conflict by about 2.5 eV, once the calculated change with thickness is allowed for. This design may miss by another amount.", "this_stack": {"electron_barrier_ev": 0.278, "hole_barrier_ev": 2.389, "r2scan_gap_at_one_k_point_ev": 1.367}, "mean_of_all_stacks": {"electron_barrier_ev": 0.378, "hole_barrier_ev": 2.288, "percent_with_a_gap": 100.0}, "partly_crystallised": false, "strongest_bragg_peak_of_the_cations": 0.239, "closest_pair_across_without_hydrogen": {"atoms": "S–O", "angstrom": 2.95}, "hydrogens_on_no_anion": 0, "quench_ps": 14.7, "structure_from_learned_potential": {"lattice_angstrom": [[11.0, 0.0, 0.0], [-5.5, 9.526, 0.0], [0.0, 0.0, 23.98]], "sites_fractional": [["Mo", 0.1834, 0.6517, 0.0708], ["S", 0.8507, 0.3189, 0.0065], ["S", 0.8515, 0.3196, 0.1361], ["Mo", 0.3505, 0.9855, 0.0711], ["S", 0.0168, 0.6522, 0.0061], ["S", 0.0178, 0.6533, 0.1357], ["Mo", 0.183, 0.1513, 0.0706], ["S", 0.8512, 0.8193, 0.0061], ["S", 0.8512, 0.8186, 0.1356], ["Mo", 0.35, 0.4861, 0.0706], ["S", 0.0173, 0.1528, 0.0059], ["S", 0.0178, 0.1531, 0.1356], ["Mo", 0.5174, 0.8191, 0.0705], ["S", 0.1831, 0.4852, 0.0059], ["S", 0.184, 0.4858, 0.1357], ["Mo", 0.5184, 0.3186, 0.0714], ["S", 0.184, 0.9855, 0.006], ["S", 0.1833, 0.9856, 0.1355], ["Mo", 0.6847, 0.6525, 0.0708], ["S", 0.3519, 0.3189, 0.0074], ["S", 0.3495, 0.3188, 0.1346], ["Mo", 0.8507, 0.9855, 0.0709], ["S", 0.5181, 0.6523, 0.006], ["S", 0.5173, 0.6529, 0.1353], ["Mo", 0.6847, 0.1524, 0.0714], ["S", 0.3503, 0.8192, 0.0059], ["S", 0.3505, 0.8187, 0.1356], ["Mo", 0.8508, 0.4857, 0.0712], ["S", 0.5188, 0.1522, 0.007], ["S", 0.5172, 0.1519, 0.1362], ["Mo", 0.0172, 0.819, 0.0708], ["S", 0.6837, 0.485, 0.0062], ["S", 0.6841, 0.4864, 0.1361], ["Mo", 0.0174, 0.3192, 0.071], ["S", 0.6845, 0.9865, 0.006], ["S", 0.6827, 0.9852, 0.1354], ["O", 0.4031, 0.7841, 0.7386], ["Ti", 0.8211, 0.9439, 0.3149], ["Ti", 0.4828, 0.7462, 0.3739], ["O", 0.0853, 0.2999, 0.5547], ["O", 0.0568, 0.2623, 0.4329], ["Ti", 0.1887, 0.5481, 0.3221], ["O", 0.3112, 0.0869, 0.5982], ["O", 0.8131, 0.8193, 0.5475], ["O", 0.2881, 0.2532, 0.3784], ["O", 0.6045, 0.4687, 0.4709], ["Ti", 0.2707, 0.9956, 0.5347], ["O", 0.2105, 0.9763, 0.7418], ["O", 0.5334, 0.5256, 0.67], ["O", 0.3365, 0.9688, 0.4535], ["O", 0.0895, 0.1078, 0.6383], ["O", 0.0789, 0.9654, 0.5341], ["O", 0.7956, 0.8373, 0.6474], ["O", 0.3128, 0.8086, 0.6394], ["Ti", 0.5821, 0.626, 0.8392], ["O", 0.0748, 0.7731, 0.3374], ["O", 0.6336, 0.0143, 0.6206], ["O", 0.7153, 0.3558, 0.645], ["Ti", 0.4977, 0.9447, 0.4828], ["O", 0.5329, 0.2321, 0.3996], ["Ti", 0.4648, 0.6523, 0.4913], ["O", 0.85, 0.0269, 0.472], ["Ti", 0.6455, 0.4238, 0.4031], ["O", 0.3915, 0.7658, 0.4458], ["O", 0.3917, 0.5813, 0.3313], ["Ti", 0.1068, 0.0744, 0.7828], ["O", 0.088, 0.7183, 0.4395], ["Ti", 0.4568, 0.3638, 0.5266], ["Ti", 0.8263, 0.15, 0.4279], ["O", 0.0227, 0.7406, 0.803], ["O", 0.2999, 0.2316, 0.7788], ["O", 0.7359, 0.678, 0.8816], ["Al", 0.6828, 0.3162, 0.7824], ["O", 0.1429, 0.0885, 0.8545], ["O", 0.5078, 0.1674, 0.792], ["O", 0.6197, 0.4043, 0.7379], ["O", 0.5572, 0.5943, 0.5451], ["Ti", 0.2052, 0.6685, 0.5874], ["O", 0.8304, 0.5328, 0.3836], ["O", 0.9404, 0.2538, 0.6697], ["O", 0.0501, 0.0592, 0.3098], ["O", 0.0466, 0.841, 0.6469], ["Ti", 0.9374, 0.9252, 0.4772], ["O", 0.0978, 0.511, 0.4886], ["Al", 0.068, 0.9304, 0.3484], ["O", 0.8432, 0.3195, 0.4399], ["O", 0.6288, 0.0405, 0.4334], ["Ti", 0.9792, 0.9346, 0.6081], ["O", 0.7344, 0.9634, 0.7286], ["Ti", 0.752, 0.6337, 0.5182], ["O", 0.863, 0.0413, 0.5846], ["O", 0.8788, 0.1155, 0.3574], ["Ti", 0.2531, 0.6098, 0.7365], ["O", 0.8248, 0.4525, 0.8184], ["O", 0.8354, 0.6589, 0.7096], ["O", 0.6358, 0.865, 0.3349], ["O", 0.0147, 0.1705, 0.7735], ["O", 0.7732, 0.2318, 0.7604], ["Ti", 0.3504, 0.1366, 0.4154], ["O", 0.2611, 0.5501, 0.6557], ["Ti", 0.772, 0.8189, 0.7238], ["O", 0.5624, 0.3108, 0.5618], ["O", 0.3272, 0.6147, 0.5554], ["Ti", 0.4405, 0.4163, 0.7427], ["Ti", 0.971, 0.519, 0.4409], ["O", 0.9496, 0.9043, 0.752], ["O", 0.4909, 0.0772, 0.6782], ["O", 0.5602, 0.6842, 0.4268], ["Ti", 0.0897, 0.1986, 0.3634], ["Ti", 0.8386, 0.4549, 0.5784], ["Ti", 0.3186, 0.2615, 0.8596], ["O", 0.1139, 0.5583, 0.2578], ["O", 0.1706, 0.3565, 0.3204], ["O", 0.8098, 0.9672, 0.2419], ["Al", 0.8943, 0.6572, 0.3281], ["O", 0.3771, 0.2568, 0.6874], ["Ti", 0.4066, 0.5603, 0.6194], ["Ti", 0.9286, 0.2229, 0.597], ["O", 0.4219, 0.2112, 0.9024], ["Ti", 0.6859, 0.8779, 0.5898], ["O", 0.0794, 0.6356, 0.7202], ["Ti", 0.0387, 0.7883, 0.7216], ["O", 0.346, 0.3671, 0.5893], ["O", 0.3423, 0.4555, 0.4766], ["O", 0.0542, 0.0028, 0.4148], ["O", 0.3358, 0.1892, 0.491], ["O", 0.2622, 0.367, 0.8966], ["O", 0.4599, 0.672, 0.8716], ["O", 0.7854, 0.2555, 0.5681], ["O", 0.2585, 0.999, 0.3614], ["Ti", 0.3919, 0.1217, 0.7332], ["O", 0.3938, 0.3499, 0.2591], ["O", 0.8709, 0.5766, 0.2641], ["Ti", 0.1541, 0.3848, 0.4894], ["O", 0.5306, 0.7584, 0.6375], ["Ti", 0.5948, 0.1678, 0.6048], ["O", 0.5738, 0.8476, 0.5251], ["O", 0.2151, 0.8059, 0.544], ["Ti", 0.4761, 0.8886, 0.6725], ["O", 0.4834, 0.436, 0.825], ["O", 0.8544, 0.5302, 0.506], ["Al", 0.2695, 0.2072, 0.6282], ["Ti", 0.227, 0.8194, 0.3939], ["Ti", 0.3811, 0.4057, 0.3276], ["O", 0.3327, 0.4927, 0.7474], ["O", 0.6294, 0.6852, 0.769], ["O", 0.8395, 0.7408, 0.4567], ["O", 0.4873, 0.05, 0.5424], ["O", 0.1657, 0.5648, 0.8049], ["O", 0.8671, 0.8061, 0.3325], ["O", 0.066, 0.5087, 0.3749], ["Ti", 0.0022, 0.5745, 0.7956], ["Ti", 0.6964, 0.5105, 0.6715], ["O", 0.7772, 0.583, 0.5962], ["O", 0.563, 0.4715, 0.3506], ["Ti", 0.8643, 0.1542, 0.7339], ["O", 0.3119, 0.7479, 0.3464], ["O", 0.0177, 0.5322, 0.5996], ["H", 0.0253, 0.5599, 0.2547], ["H", 0.3159, 0.3035, 0.2337], ["H", 0.8935, 0.0191, 0.2196], ["H", 0.782, 0.5062, 0.2498], ["H", 0.3, 0.4664, 0.8897], ["H", 0.4593, 0.1616, 0.8817], ["H", 0.8166, 0.6741, 0.8678], ["H", 0.3943, 0.6893, 0.8513]]}, "structure_after_r2scan": {"lattice_angstrom": [[11.0, 0.0, 0.0], [-5.5, 9.526, 0.0], [0.0, 0.0, 23.98]], "sites_fractional": [["Mo", 0.17, 0.6101, 0.0714], ["S", 0.8371, 0.2771, 0.006], ["S", 0.8369, 0.2765, 0.1364], ["Mo", 0.3369, 0.9433, 0.0714], ["S", 0.0033, 0.6101, 0.006], ["S", 0.0036, 0.6102, 0.1362], ["Mo", 0.1694, 0.1085, 0.0713], ["S", 0.8371, 0.7766, 0.0064], ["S", 0.8366, 0.7769, 0.1365], ["Mo", 0.3364, 0.4437, 0.0714], ["S", 0.0035, 0.1101, 0.006], ["S", 0.0034, 0.11, 0.1357], ["Mo", 0.503, 0.7762, 0.0705], ["S", 0.1701, 0.4442, 0.0063], ["S", 0.1701, 0.4437, 0.1366], ["Mo", 0.5043, 0.2763, 0.0718], ["S", 0.1702, 0.9431, 0.006], ["S", 0.1701, 0.9426, 0.1367], ["Mo", 0.6702, 0.6099, 0.0714], ["S", 0.3371, 0.2762, 0.0076], ["S", 0.3357, 0.2756, 0.1357], ["Mo", 0.8359, 0.9428, 0.071], ["S", 0.5035, 0.6088, 0.0059], ["S", 0.5035, 0.6107, 0.1363], ["Mo", 0.6701, 0.1097, 0.071], ["S", 0.336, 0.7766, 0.0058], ["S", 0.3373, 0.7766, 0.1363], ["Mo", 0.8369, 0.4435, 0.0713], ["S", 0.5038, 0.11, 0.0064], ["S", 0.504, 0.1093, 0.1367], ["Mo", 0.0035, 0.7768, 0.0714], ["S", 0.6698, 0.4429, 0.0062], ["S", 0.6709, 0.4439, 0.1367], ["Mo", 0.0038, 0.2774, 0.0712], ["S", 0.6699, 0.9431, 0.0054], ["S", 0.6679, 0.942, 0.1354], ["O", 0.4092, 0.7992, 0.7384], ["Ti", 0.8266, 0.9579, 0.3145], ["Ti", 0.4889, 0.7603, 0.3735], ["O", 0.0896, 0.3136, 0.5564], ["O", 0.0608, 0.273, 0.434], ["Ti", 0.196, 0.563, 0.3227], ["O", 0.3121, 0.0982, 0.5977], ["O", 0.8182, 0.8311, 0.5481], ["O", 0.2926, 0.2652, 0.3775], ["O", 0.6062, 0.4802, 0.4716], ["Ti", 0.2741, 0.0075, 0.5342], ["O", 0.2132, 0.9889, 0.7409], ["O", 0.5383, 0.5388, 0.6692], ["O", 0.3384, 0.9785, 0.4525], ["O", 0.0922, 0.119, 0.639], ["O", 0.082, 0.9759, 0.534], ["O", 0.7999, 0.8495, 0.6473], ["O", 0.3154, 0.8185, 0.64], ["Ti", 0.5808, 0.6372, 0.8392], ["O", 0.074, 0.782, 0.3385], ["O", 0.6373, 0.0263, 0.6203], ["O", 0.7178, 0.3665, 0.6447], ["Ti", 0.4993, 0.9546, 0.4831], ["O", 0.5363, 0.2439, 0.3994], ["Ti", 0.4681, 0.6655, 0.4899], ["O", 0.8538, 0.0378, 0.4729], ["Ti", 0.646, 0.4363, 0.4029], ["O", 0.3949, 0.7735, 0.4472], ["O", 0.3967, 0.5955, 0.3309], ["Ti", 0.1112, 0.0864, 0.7835], ["O", 0.0884, 0.7305, 0.4415], ["Ti", 0.4598, 0.3743, 0.5262], ["Ti", 0.83, 0.1605, 0.4287], ["O", 0.029, 0.7564, 0.8029], ["O", 0.3028, 0.2445, 0.7788], ["O", 0.735, 0.6951, 0.8815], ["Al", 0.6869, 0.3274, 0.7813], ["O", 0.1499, 0.0964, 0.8545], ["O", 0.5108, 0.1798, 0.7907], ["O", 0.6235, 0.4163, 0.7373], ["O", 0.5605, 0.6065, 0.5455], ["Ti", 0.2094, 0.6797, 0.5869], ["O", 0.8324, 0.543, 0.3848], ["O", 0.9431, 0.2653, 0.6713], ["O", 0.0529, 0.0715, 0.3107], ["O", 0.0502, 0.8513, 0.6464], ["Ti", 0.9409, 0.9351, 0.4768], ["O", 0.1005, 0.5235, 0.4906], ["Al", 0.0697, 0.9413, 0.3484], ["O", 0.8489, 0.3308, 0.4409], ["O", 0.6319, 0.0491, 0.434], ["Ti", 0.9833, 0.9457, 0.6081], ["O", 0.7374, 0.9728, 0.7278], ["Ti", 0.7531, 0.645, 0.5193], ["O", 0.8666, 0.0539, 0.5844], ["O", 0.8829, 0.1284, 0.3582], ["Ti", 0.2605, 0.6246, 0.7354], ["O", 0.8333, 0.4653, 0.8145], ["O", 0.839, 0.6718, 0.7093], ["O", 0.641, 0.8807, 0.3353], ["O", 0.0176, 0.1819, 0.7753], ["O", 0.7709, 0.2352, 0.7612], ["Ti", 0.3537, 0.1471, 0.4145], ["O", 0.2643, 0.5603, 0.6549], ["Ti", 0.7746, 0.8283, 0.7238], ["O", 0.5644, 0.32, 0.5619], ["O", 0.3332, 0.6286, 0.5558], ["Ti", 0.4447, 0.4284, 0.7435], ["Ti", 0.9746, 0.5314, 0.4413], ["O", 0.953, 0.9152, 0.7517], ["O", 0.4934, 0.0906, 0.6768], ["O", 0.5657, 0.6965, 0.426], ["Ti", 0.0937, 0.2111, 0.364], ["Ti", 0.8432, 0.4661, 0.5778], ["Ti", 0.3276, 0.2702, 0.8599], ["O", 0.1204, 0.5733, 0.259], ["O", 0.1751, 0.371, 0.3219], ["O", 0.8175, 0.9818, 0.242], ["Al", 0.8925, 0.6668, 0.3288], ["O", 0.3796, 0.2701, 0.687], ["Ti", 0.4112, 0.5717, 0.6187], ["Ti", 0.9322, 0.2345, 0.5983], ["O", 0.4317, 0.2161, 0.8997], ["Ti", 0.6901, 0.8903, 0.5899], ["O", 0.0809, 0.6467, 0.7205], ["Ti", 0.0416, 0.8005, 0.7218], ["O", 0.3492, 0.3782, 0.5887], ["O", 0.3446, 0.4689, 0.4766], ["O", 0.0591, 0.0152, 0.4149], ["O", 0.3388, 0.2002, 0.49], ["O", 0.2786, 0.3773, 0.8993], ["O", 0.4503, 0.6727, 0.8703], ["O", 0.7906, 0.2682, 0.5684], ["O", 0.2599, 0.0086, 0.3608], ["Ti", 0.3945, 0.1345, 0.7323], ["O", 0.3983, 0.3648, 0.2586], ["O", 0.8726, 0.5859, 0.2655], ["Ti", 0.1561, 0.3966, 0.4903], ["O", 0.5342, 0.771, 0.6373], ["Ti", 0.5989, 0.1805, 0.6049], ["O", 0.5787, 0.8601, 0.5251], ["O", 0.2222, 0.8188, 0.5437], ["Ti", 0.4802, 0.9016, 0.672], ["O", 0.4898, 0.447, 0.8243], ["O", 0.8561, 0.5409, 0.5063], ["Al", 0.2719, 0.219, 0.628], ["Ti", 0.2246, 0.8277, 0.3935], ["Ti", 0.3828, 0.4178, 0.3258], ["O", 0.3394, 0.5075, 0.7469], ["O", 0.6296, 0.6942, 0.7686], ["O", 0.8412, 0.7513, 0.4569], ["O", 0.4901, 0.0611, 0.5423], ["O", 0.1781, 0.5839, 0.8043], ["O", 0.8688, 0.8177, 0.3333], ["O", 0.0755, 0.5268, 0.3766], ["Ti", 0.0122, 0.591, 0.7959], ["Ti", 0.6998, 0.5224, 0.6711], ["O", 0.7777, 0.5922, 0.596], ["O", 0.5652, 0.4872, 0.3517], ["Ti", 0.8672, 0.1628, 0.7349], ["O", 0.3186, 0.7636, 0.347], ["O", 0.0212, 0.5445, 0.6], ["H", 0.0312, 0.5737, 0.2548], ["H", 0.3528, 0.322, 0.2234], ["H", 0.8998, 0.0273, 0.218], ["H", 0.7873, 0.5256, 0.2459], ["H", 0.3064, 0.4748, 0.8918], ["H", 0.465, 0.164, 0.878], ["H", 0.8217, 0.7013, 0.869], ["H", 0.3805, 0.6843, 0.8499]]}, "definitions": "The barrier for holes is the channel's valence edge less the insulator's, and that for electrons is the insulator's conduction edge less the channel's. By our own rule, the glass's valence edge passes over one filled level for every 20 anions, which in oxides usually puts it 0.2 to 0.7 eV under the highest, and with nitrogen can put it further. Its conduction edge passes over up to as many empty levels that are spread over fewer than ten atoms.", "run_times": ["r²SCAN and HSE06 on the channel in our DFT code, 2 runs (3 to 12 atoms): 8 to 30 s each on 16 vCPUs (AMD EPYC, Intel Xeon).", "melt, quench and vibrations of the glass with PET-MAD, 6 runs (106 atoms): 2,330 to 3,290 s each on 4 vCPUs (AMD EPYC).", "r²SCAN relaxation of the glass in our DFT code, 6 runs (106 atoms): 191 to 702 s each on 16 vCPUs (AMD EPYC, Intel Xeon).", "levels of the glass in our DFT code, once with HSE06 and twice with dielectric-dependent PBE0, 6 runs (106 atoms): 245 to 395 s each on 16 vCPUs (AMD EPYC).", "melt and quench of the film with PET-MAD, 16 runs (130 atoms): 1,498 to 1,637 s each on 4 vCPUs (AMD EPYC).", "relaxation of the sheet on the film with PET-MAD and D3, 16 runs (166 atoms): 417 to 901 s each on 4 vCPUs (AMD EPYC).", "r²SCAN+rVV10 relaxation of the stack in our DFT code, 16 runs (166 atoms): 62 to 197 s each on 16 vCPUs (AMD EPYC, Intel Xeon)."]}